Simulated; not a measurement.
{"formula": "C17H12ClN3O5", "space_group": "P-1", "property": "band gap", "method": {"name": "HSE06, without phonons or spin–orbit coupling, but for the values that name the coupling", "program": "dft", "known_error": ""}, "notes": ["Coordinates of k are in the reciprocal axes of the conventional cell."], "caution": "The crystal's structure or ground state is in some doubt; see the notes after the results.", "structure": {"cell": {"a": 8.184, "b": 9.746, "c": 10.885, "alpha": 99.61, "beta": 109, "gamma": 102.38}, "sites": [["C", "2i", 0.0142, 0.0745, 0.2905], ["C", "2i", 0.0859, 0.0953, 0.1912], ["C", "2i", 0.1126, 0.1374, 0.4232], ["C", "2i", 0.1816, 1.0031, 0.7463], ["C", "2i", 0.1704, 0.6993, 0.9359], ["C", "2i", 0.243, 0.77, 0.0715], ["C", "2i", 0.2821, 0.7132, 0.8633], ["C", "2i", 0.2969, 0.2269, 0.4866], ["C", "2i", 0.3383, 0.4631, 0.0987], ["C", "2i", 0.3538, 0.5765, 0.3917], ["C", "2i", 0.3476, 0.3365, 0.6054], ["C", "2i", 0.3935, 0.6921, 0.5012], ["C", "2i", 0.423, 0.8496, 0.1379], ["C", "2i", 0.434, 0.2124, 0.4389], ["C", "2i", 0.4652, 0.1401, 0.9362], ["C", "2i", 0.4822, 0.5655, 0.3334], ["C", "2i", 0.4618, 0.7937, 0.9256], ["H", "2i", 0.0342, 0.1222, 0.4857], ["H", "2i", 0.0324, 0.6316, 0.8896], ["H", "2i", 0.2071, 0.3944, 0.2792], ["H", "2i", 0.216, 0.0662, 0.9449], ["H", "2i", 0.2213, 0.4985, 0.1012], ["H", "2i", 0.2273, 0.659, 0.757], ["H", "2i", 0.294, 0.3562, 0.0301], ["H", "2i", 0.2894, 0.7042, 0.5397], ["H", "2i", 0.4242, 0.5418, 0.0691], ["H", "2i", 0.4049, 0.1229, 0.3538], ["H", "2i", 0.4521, 0.1967, 0.1316], ["H", "2i", 0.4767, 0.8985, 0.2444], ["O", "2i", 0.0705, 0.365, 0.592], ["O", "2i", 0.1954, 0.4724, 0.3414], ["O", "2i", 0.2562, 0.3579, 0.784], ["O", "2i", 0.2432, 1.0044, 0.6577], ["O", "2i", 0.4402, 0.448, 0.2299], ["N", "2i", 0.1436, 0.1173, 0.11], ["N", "2i", 0.2145, 0.3547, 0.6647], ["N", "2i", 0.2803, 0.0664, 0.8789], ["Cl", "2i", 0.1063, 0.7485, 0.1644]], "relaxed_in": "r²SCAN+rVV10", "starting_structure": "a measured one from the Crystallography Open Database"}, "values": {"band_gap_eV": 2.93, "gap_type": "direct", "valence_top_at": "zone-boundary point k = (0.5, 0, 0)", "conduction_bottom_at": "zone-boundary point k = (0.5, 0, 0)", "least_direct_gap_eV": 2.93, "band_gap_with_spin_orbit_eV": 2.93}, "ground_state": {"method": "r²SCAN+rVV10", "program": "dft", "energy_above_hull_meV_per_atom": 397, "band_gap_eV": 2.14, "magnetic_order": "none"}, "notes_on_the_results": {"notes": ["The valence bands are as high at the zone-boundary point k = (−0.5, 0.5, 0.5), to within 0.01 eV.", "Spin–orbit coupling doesn't change the gap in r²SCAN on this structure, and so is taken not to change HSE06's.", "The remaining notes are on the crystal's structure and ground state.", "The crystal's relaxation moved far from the starting structure."]}, "run_times": {"this_property": ["HSE06 single point with band energies (76 atoms, 12 k-points, bands at 7 k-points): 53 s on 32 vCPUs (Intel Xeon).", "r²SCAN single point, 2 runs (76 atoms): 14 s (12 k-points) and 22 s (60 k-points) on 16 vCPUs (Intel Xeon).", "r²SCAN single point with band energies, 3 runs (76 atoms, 12 k-points): from 23 s (bands at 46 k-points) to 58 s (bands at 95 k-points) on 16 vCPUs (Intel Xeon), summing to 1.8 min.", "r²SCAN+SOC single point with band energies (76 atoms, 12 k-points, with a search for the band edges over many further k-points): 43 s on 16 vCPUs (Intel Xeon).", "Together these used 78 vCPU-minutes.", "Of these, the runs added for a study of the band edges with spin–orbit coupling (methods run: r²SCAN, r²SCAN+SOC) used 50 vCPU-minutes.", "A calculation may also rest on runs that weren't added for it."]}}